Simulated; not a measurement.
{"formula": "Cu7Ag", "space_group": "Pmmm", "property": "surface energy and work function", "of": {"face": "(0 1 1)", "terminations": ["Cu, with Cu at 0.79 Å and Cu at 1.27 Å beneath it as cut", "Cu, with Cu at 0.78 Å and Ag at 1.17 Å beneath it as cut"]}, "method": {"name": "r²SCAN on a slab", "program": "dft", "known_error": "In our r²SCAN tests, work functions were 0.2 eV too low on average and up to 0.7 (37 faces of 16 crystals), and five elements' mean surface energies within 21% of measurement; compounds' are untested."}, "notes": ["The surface stress is rough: in our test on one face of a metal, it went from 0.8 to 1.9 N/m with the mesh and the thickness.", "The cut isn't flat, but goes round some atoms.", "The cut breaks 44.0 Cu–Cu (2.51 to 3.11 Å) and 16.9 Cu–Ag (2.68 to 2.79 Å) bonds per nm², for the two new faces together.", "The slab's two sides differ, so its energy and stress are their means, and any pair of numbers is in the order of the terminations.", "The slab is bare and stoichiometric. A learned potential (PET-OMat) chose its cut and starting positions, from which r²SCAN relaxed it, with its middle held. A reconstruction may have been missed, and no other thickness was tried."], "structure": {"cell": {"a": 2.634, "b": 3.479, "c": 10.666}, "sites": [["Cu", "1a", 0, 0, 0], ["Cu", "2q", 0, 0, 0.238], ["Cu", "2t", 0.5, 0.5, 0.1186], ["Cu", "2t", 0.5, 0.5, 0.3541], ["Ag", "1c", 0, 0, 0.5]], "relaxed_in": "r²SCAN", "starting_structure": "a calculated one from the Open Quantum Materials Database", "slab": {"atoms": 32, "thickness_A": 13.2, "surface_cell": {"a": 2.63, "b": 11.22, "gamma": 90.0}}}, "values": {"mean_surface_energy_J_per_m2": 1.64, "work_function_eV": [4.47, 4.46], "mean_tensile_surface_stress_averaged_over_directions_N_per_m": 1.5, "outer_atoms_move_out_from_slab_middle_A": [{"Cu": -0.15}, {"Cu": -0.12}]}, "ground_state": {"method": "r²SCAN", "program": "dft", "energy_above_hull_meV_per_atom": 50, "magnetic_order": "none"}, "notes_on_the_results": {"notes": ["Another cut of this face gives 1.65 J/m².", "Another cut of this face gives 1.65 J/m², as the mean of its two sides."]}, "run_times": {"this_property": ["The learned potential PET-OMat, first guess at the structure, which DFT may not use (8 atoms): 7 s on 4 vCPUs (AMD EPYC).", "The learned potential PET-OMat, screening and relaxations of candidate slabs, 4 runs (at most 112 atoms): from 17 s (1 face) to 2.7 min (14 faces) on 16 vCPUs (AMD EPYC), summing to 4.7 min.", "r²SCAN relaxation in a fixed cell (8 atoms, 154 k-points, cell with vacuum, 4 steps): 17 s on 4 vCPUs (AMD EPYC 9R45).", "r²SCAN single point, 3 runs: from 38 s (8 atoms, 336 k-points, cell with vacuum) to 2.5 min (24 atoms, 126 k-points, cell with vacuum) on 4 vCPUs, summing to 4.2 min.", "r²SCAN single point, 6 runs: from 31 s (8 atoms, 2,100 k-points) to 2.4 min (32 atoms, 105 k-points, cell with vacuum) on 16 vCPUs, summing to 7.8 min.", "r²SCAN single point, 2 runs: 79 s (8 atoms, 2,352 k-points) and 80 s (16 atoms, 1,176 k-points) on 4 vCPUs (Intel Xeon).", "r²SCAN relaxation in a fixed cell, 5 runs (cell with vacuum, 4 steps): from 28 s (16 atoms, 84 k-points) to 1.9 min (32 atoms, 56 k-points) on 16 vCPUs, summing to 5.4 min.", "Together these used 5.3 vCPU-hours.", "These runs were for 6 cuts of its faces together."]}}